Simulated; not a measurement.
{"material": "Co(0001) on PbWO₄(001) (scheelite structure)", "family": "metal films on oxides and halides", "design": {"metal": "Co(0001)", "substrate": "PbWO4(001)"}, "interface": "Co(0001) on PbWO₄(001) (scheelite structure)", "metal_structure": "hcp", "model": "A clean film on a clean face, at 0 K. It is strained to a common cell with at least six of its atoms to a layer, and never to a smaller one or a multiple of that, even where the two lattices match, so it usually meets the face at many different sites. The work of adhesion is the work to part them, or twice the metal's surface energy if that is less. The contact angle follows from it by the Young–Dupré equation.", "method": "r²SCAN+rVV10 with PAW at 450 eV, in the DFT code. The learned potential PET-MAD searched for the face's reconstruction and the film's placing, and DFT relaxed the lowest that it found, with the ceramic's lower half held and the film's outer layers rigid. There is no dipole correction. Each material's crystal and surface energy, and an insulator's band edges, were calculated once beforehand, and aren't among this design's timed runs.", "check_against_measurements": {"summary": "The work of adhesion was compared with published wetting, mostly read at second hand (Harding 1970, Ogino 1973, Li 1992, Gladkikh 2015, and others). Nearly all is of liquid drops, whose works were divided by 0.78, the median ratio of the liquids' measured tensions to the calculated surface energies. On 46 pairs, changes were 0.73 J/m² off, against 0.84 for predicting none, but changes of substrate alone were no better than predicting none, and Fe, Co and Ni on silica came out about 1 J/m² too low. So the least change is supported only for a change of metal. A single contact angle, fitted to all pairs, does better, at 0.60. Pairs that reacted in the laboratory were left out, though some are allowed here, such as Ti on MgO. The angle was not scored, and the height and the barrier are unchecked. Three pairs that were found later, on Y₂O₃ and BaTiO₃, were missed by 0.4 to 0.6 J/m², and leave those figures nearly as they are. Only 16 of the listed crystals were compared, so the rest are unchecked, as are films of Sb, Bi and compounds.", "properties": {"work of adhesion": {"bar": "missed, with an error in a change of 0.73 J/m² where at most 0.45 was allowed, and 73% of signs right where 80% were needed", "least_change_taken_as_resolved": "0.8 J/m²"}}, "failed": {"a work of adhesion's change between two substrates": "an error in a change of 0.68 J/m², against a bar of 0.45 and 0.60 for predicting no change"}}, "warnings": ["The pair was screened for reactions by a potential with no spin, which can miss this metal's.", "There is no Hubbard U, and no spin unless the metal is a magnet, so electrons that pass to the oxide's cations are poorly described.", "There is no spin–orbit coupling, which weakens the bonds of metallic bismuth, and lowers the conduction edge of a compound of lead or bismuth."], "caution": "Some of these results are doubtful; see the notes after them.", "work_of_adhesion_J_per_m2": 0.86, "work_to_part_J_per_m2": 0.86, "work_to_part_before_sides_relax_J_per_m2": 1.55, "work_to_part_by_PET_MAD_J_per_m2": 0.98, "given_back_as_sides_relax_J_per_m2": {"film": 0.11, "ceramic": 0.58}, "contact_angle_degrees": 132, "metal_surface_energy_J_per_m2": 2.55, "ceramic_surface_energy_mean_of_both_faces_J_per_m2": 0.52, "first_layer_above_highest_ceramic_atom_angstrom": 1.59, "first_layer_to_nearest_ceramic_atom": {"Co–O": {"least_angstrom": 1.98, "mean_angstrom": 2.52, "film_atoms": 23, "film_atoms_near_the_least": 12, "near_means_within_angstrom": 0.35}, "Co–Pb": {"least_angstrom": 2.72, "mean_angstrom": 3.51, "film_atoms": 23, "film_atoms_near_the_least": 2, "near_means_within_angstrom": 0.35}, "Co–W": {"least_angstrom": 2.59, "mean_angstrom": 3.56, "film_atoms": 23, "film_atoms_near_the_least": 4, "near_means_within_angstrom": 0.35}}, "in_the_top_angstrom_of_a_cell_of_the_bare_face": "2 O and 1 Pb", "area_angstrom2": 118.9, "film_principal_strains": [0.0372, -0.0524], "angle_as_laid_between_film_shortest_in_plane_bond_and_face_shortest_repeat_degrees": 11.3, "k_mesh": [3, 3, 1], "electron_barrier_with_HSE06_edges_eV": 1.45, "ceramic_HSE06_gap_on_its_mesh_eV": 4.36, "barrier_range_over_the_middle_atoms_eV": 0.41, "barrier_definition": "The bulk's HSE06 conduction edge, lined up on the electrostatic potential at the slab's middle atoms, less the slab's r²SCAN+rVV10 Fermi level. The range is the span of those atoms' line-ups. That span is between single sites of a thin, relaxed slab, and isn't the mean's error. In 173 test designs the innermost atoms alone moved the mean by at most about 0.25 eV.", "bulk_HSE06_and_r2SCAN_edges_seconds_on_16_CPUs": 376, "crystals": ["PbWO₄ is indexed in I41/a, with a = 5.452 Å, c = 11.933 Å, as DFT relaxed it. It started from the Crystallography Open Database's entry 9009813, which PET-MAD relaxed first."], "structure_relaxed_by_PET_MAD": {"cell_angstrom": [[10.905, 0.0, 0.0], [0.0, 10.905, 0.0], [0.0, 0.0, 29.616]], "elements": ["O", "O", "O", "O", "O", "O", "O", "O", "Pb", "Pb", "Pb", "Pb", "W", "W", "W", "W", "O", "O", "O", "O", "O", "O", "O", "O", "O", "O", "O", "O", "O", "O", "O", "O", "Pb", "Pb", "Pb", "Pb", "W", "W", "W", "W", "O", "O", "O", "O", "O", "O", "O", "O", "O", "O", "O", "O", "O", "O", "O", "O", "Pb", "Pb", "Pb", "Pb", "W", "W", "W", "W", "O", "O", "O", "O", "O", "O", "O", "O", "O", "O", "O", "O", "O", "O", "O", "O", "Pb", "Pb", "Pb", "Pb", "W", "W", "W", "W", "O", "O", "O", "O", "O", "O", "O", "O", "Co", "Co", "Co", "Co", "Co", "Co", "Co", "Co", "Co", "Co", "Co", "Co", "Co", "Co", "Co", "Co", "Co", "Co", "Co", "Co", "Co", "Co", "Co", "Co", "Co", "Co", "Co", "Co", "Co", "Co", "Co", "Co", "Co", "Co", "Co", "Co", "Co", "Co", "Co", "Co", "Co", "Co", "Co", "Co", "Co", "Co", "Co", "Co", "Co", "Co", "Co", "Co", "Co", "Co", "Co", "Co", "Co", "Co", "Co", "Co", "Co", "Co", "Co", "Co", "Co", "Co", "Co", "Co", "Co", "Co", "Co", "Co", "Co", "Co", "Co", "Co", "Co", "Co", "Co", "Co", "Co", "Co", "Co", "Co", "Co", "Co", "Co", "Co", "Co", "Co", "Co", "Co"], "positions_angstrom": [[0.745, 4.11, 5.5], [0.745, 9.562, 5.5], [6.197, 4.11, 5.5], [6.197, 9.562, 5.5], [4.527, 1.806, 5.535], [4.527, 7.258, 5.535], [9.979, 1.806, 5.535], [9.979, 7.258, 5.535], [2.811, 0.134, 6.462], [2.811, 5.586, 6.462], [8.264, 0.134, 6.462], [8.264, 5.586, 6.462], [0.048, 2.879, 6.525], [0.048, 8.331, 6.525], [5.5, 2.879, 6.525], [5.5, 8.331, 6.525], [1.441, 1.945, 7.264], [1.441, 7.398, 7.264], [6.894, 1.945, 7.264], [6.894, 7.398, 7.264], [4.336, 3.741, 7.633], [4.336, 9.194, 7.633], [9.789, 3.741, 7.633], [9.789, 9.194, 7.633], [4.264, 0.895, 8.341], [4.264, 6.348, 8.341], [9.716, 0.895, 8.341], [9.716, 6.348, 8.341], [1.381, 4.74, 8.387], [1.381, 10.192, 8.387], [6.834, 4.74, 8.387], [6.834, 10.192, 8.387], [2.777, 2.765, 9.351], [2.777, 8.217, 9.351], [8.23, 2.765, 9.351], [8.23, 8.217, 9.351], [0.021, 10.901, 9.331], [0.021, 5.448, 9.331], [5.473, 10.901, 9.331], [5.473, 5.448, 9.331], [0.785, 1.264, 10.332], [0.785, 6.716, 10.332], [6.237, 1.264, 10.332], [6.237, 6.716, 10.332], [4.668, 4.189, 10.332], [4.668, 9.641, 10.332], [10.12, 4.189, 10.332], [10.12, 9.641, 10.332], [3.491, 1.154, 11.592], [3.584, 6.73, 11.334], [9.055, 1.338, 11.369], [8.922, 6.616, 11.593], [1.97, 4.198, 11.392], [1.894, 9.611, 11.47], [7.329, 4.112, 11.468], [7.399, 9.678, 11.308], [0.046, 2.697, 12.292], [-0.008, 8.171, 12.314], [5.391, 2.645, 12.369], [5.511, 8.194, 12.268], [2.604, 10.851, 12.537], [2.762, 5.494, 12.333], [8.19, 10.955, 12.278], [8.048, 5.37, 12.494], [1.304, 0.853, 13.345], [1.483, 6.296, 13.274], [6.933, 0.816, 13.264], [6.725, 6.154, 13.382], [3.962, 4.665, 13.368], [3.812, 10.068, 13.654], [9.147, 4.53, 13.668], [9.377, 10.13, 13.311], [3.85, 2.114, 14.836], [4.012, 7.39, 14.17], [9.56, 2.024, 14.456], [9.212, 7.625, 14.95], [1.393, 3.686, 15.015], [1.455, 9.15, 14.277], [6.853, 3.448, 14.658], [6.591, 8.788, 14.66], [-0.272, -0.127, 15.41], [0.198, 5.968, 15.708], [5.624, 0.395, 15.802], [5.277, 5.433, 15.326], [2.535, 2.659, 15.893], [2.982, 8.551, 15.059], [8.512, 3.215, 15.283], [7.839, 8.334, 15.823], [1.607, 1.112, 16.257], [2.281, 7.457, 16.3], [8.228, 2.217, 16.839], [6.94, 6.868, 16.69], [3.499, 4.102, 16.891], [3.875, 9.562, 16.29], [9.18, 4.604, 16.27], [8.379, 10.046, 16.282], [19.773, 7.121, 18.313], [13.032, 7.568, 18.177], [10.692, 8.55, 18.27], [17.298, 8.062, 18.162], [14.945, 9.071, 18.171], [12.572, 9.956, 18.328], [10.282, 10.897, 18.338], [19.266, 9.516, 18.103], [16.856, 10.438, 18.346], [14.488, 11.41, 18.318], [12.137, 12.309, 18.104], [9.775, 13.233, 18.235], [18.692, 11.889, 18.273], [16.359, 12.79, 18.308], [14.013, 13.763, 18.297], [11.601, 14.722, 18.299], [20.191, 15.653, 18.176], [18.202, 14.244, 18.238], [15.909, 15.184, 18.209], [13.532, 16.122, 18.232], [11.153, 6.18, 18.356], [17.802, 16.617, 18.23], [15.422, 6.684, 18.359], [10.18, 7.225, 20.197], [14.435, 7.721, 20.153], [12.106, 8.608, 20.161], [18.704, 8.175, 20.138], [16.374, 9.058, 20.133], [14.008, 10.047, 20.188], [11.629, 11.0, 20.19], [9.712, 9.561, 20.163], [18.288, 10.524, 20.152], [15.879, 11.47, 20.193], [13.5, 12.436, 20.155], [11.149, 13.345, 20.111], [20.148, 11.955, 20.192], [17.786, 12.895, 20.204], [15.435, 13.84, 20.22], [13.011, 14.815, 20.205], [10.647, 15.736, 20.185], [19.682, 14.318, 20.16], [17.298, 15.284, 20.084], [14.93, 16.207, 20.194], [12.613, 6.249, 20.159], [19.214, 16.668, 20.165], [16.854, 6.718, 20.203], [19.692, 7.094, 22.112], [13.054, 7.568, 22.112], [10.683, 8.516, 22.112], [17.321, 8.042, 22.112], [14.95, 8.99, 22.112], [12.58, 9.938, 22.112], [10.209, 10.886, 22.112], [19.217, 9.464, 22.112], [16.847, 10.412, 22.112], [14.476, 11.361, 22.112], [12.106, 12.309, 22.112], [9.735, 13.257, 22.112], [18.743, 11.835, 22.112], [16.373, 12.783, 22.112], [14.002, 13.731, 22.112], [11.631, 14.679, 22.112], [20.166, 15.628, 22.112], [18.269, 14.205, 22.112], [15.898, 15.154, 22.112], [13.528, 16.102, 22.112], [11.157, 6.145, 22.112], [17.795, 16.576, 22.112], [15.424, 6.619, 22.112], [10.209, 7.252, 24.116], [14.476, 7.726, 24.116], [12.106, 8.674, 24.116], [18.743, 8.2, 24.116], [16.373, 9.148, 24.116], [14.002, 10.096, 24.116], [11.632, 11.044, 24.116], [9.735, 9.622, 24.116], [18.269, 10.57, 24.116], [15.899, 11.519, 24.116], [13.528, 12.467, 24.116], [11.157, 13.415, 24.116], [20.166, 11.993, 24.116], [17.795, 12.941, 24.116], [15.424, 13.889, 24.116], [13.054, 14.837, 24.116], [10.683, 15.786, 24.116], [19.692, 14.363, 24.116], [17.321, 15.312, 24.116], [14.95, 16.26, 24.116], [12.58, 6.303, 24.116], [19.217, 16.734, 24.116], [16.847, 6.777, 24.116]]}, "structure_relaxed_by_DFT": {"cell_angstrom": [[10.905, 0.0, 0.0], [0.0, 10.905, 0.0], [0.0, 0.0, 29.616]], "elements": ["O", "O", "O", "O", "O", "O", "O", "O", "Pb", "Pb", "Pb", "Pb", "W", "W", "W", "W", "O", "O", "O", "O", "O", "O", "O", "O", "O", "O", "O", "O", "O", "O", "O", "O", "Pb", "Pb", "Pb", "Pb", "W", "W", "W", "W", "O", "O", "O", "O", "O", "O", "O", "O", "O", "O", "O", "O", "O", "O", "O", "O", "Pb", "Pb", "Pb", "Pb", "W", "W", "W", "W", "O", "O", "O", "O", "O", "O", "O", "O", "O", "O", "O", "O", "O", "O", "O", "O", "Pb", "Pb", "Pb", "Pb", "W", "W", "W", "W", "O", "O", "O", "O", "O", "O", "O", "O", "Co", "Co", "Co", "Co", "Co", "Co", "Co", "Co", "Co", "Co", "Co", "Co", "Co", "Co", "Co", "Co", "Co", "Co", "Co", "Co", "Co", "Co", "Co", "Co", "Co", "Co", "Co", "Co", "Co", "Co", "Co", "Co", "Co", "Co", "Co", "Co", "Co", "Co", "Co", "Co", "Co", "Co", "Co", "Co", "Co", "Co", "Co", "Co", "Co", "Co", "Co", "Co", "Co", "Co", "Co", "Co", "Co", "Co", "Co", "Co", "Co", "Co", "Co", "Co", "Co", "Co", "Co", "Co", "Co", "Co", "Co", "Co", "Co", "Co", "Co", "Co", "Co", "Co", "Co", "Co", "Co", "Co", "Co", "Co", "Co", "Co", "Co", "Co", "Co", "Co", "Co", "Co"], "positions_angstrom": [[0.745, 4.11, 5.5], [0.745, 9.562, 5.5], [6.197, 4.11, 5.5], [6.197, 9.562, 5.5], [4.527, 1.806, 5.535], [4.527, 7.258, 5.535], [9.979, 1.806, 5.535], [9.979, 7.258, 5.535], [2.811, 0.134, 6.462], [2.811, 5.586, 6.462], [8.264, 0.134, 6.462], [8.264, 5.586, 6.462], [0.048, 2.879, 6.525], [0.048, 8.331, 6.525], [5.5, 2.879, 6.525], [5.5, 8.331, 6.525], [1.441, 1.945, 7.264], [1.441, 7.398, 7.264], [6.894, 1.945, 7.264], [6.894, 7.398, 7.264], [4.336, 3.741, 7.633], [4.336, 9.194, 7.633], [9.789, 3.741, 7.633], [9.789, 9.194, 7.633], [4.264, 0.895, 8.341], [4.264, 6.348, 8.341], [9.716, 0.895, 8.341], [9.716, 6.348, 8.341], [1.381, 4.74, 8.387], [1.381, 10.192, 8.387], [6.834, 4.74, 8.387], [6.834, 10.192, 8.387], [2.777, 2.765, 9.351], [2.777, 8.217, 9.351], [8.23, 2.765, 9.351], [8.23, 8.217, 9.351], [0.021, 10.901, 9.331], [0.021, 5.448, 9.331], [5.473, 10.901, 9.331], [5.473, 5.448, 9.331], [0.785, 1.264, 10.332], [0.785, 6.716, 10.332], [6.237, 1.264, 10.332], [6.237, 6.716, 10.332], [4.668, 4.189, 10.332], [4.668, 9.641, 10.332], [10.12, 4.189, 10.332], [10.12, 9.641, 10.332], [3.469, 1.13, 11.468], [3.586, 6.754, 11.322], [9.054, 1.358, 11.307], [8.928, 6.602, 11.447], [2.012, 4.248, 11.383], [1.847, 9.622, 11.321], [7.286, 4.136, 11.354], [7.408, 9.73, 11.288], [0.084, 2.778, 12.352], [-0.071, 8.162, 12.351], [5.356, 2.684, 12.43], [5.521, 8.222, 12.328], [2.58, 10.829, 12.416], [2.791, 5.528, 12.352], [8.214, 10.996, 12.258], [8.043, 5.379, 12.382], [1.326, 0.882, 13.258], [1.494, 6.305, 13.296], [6.983, 0.853, 13.296], [6.781, 6.24, 13.299], [4.01, 4.685, 13.37], [3.838, 10.026, 13.463], [9.2, 4.535, 13.48], [9.424, 10.142, 13.246], [4.05, 2.035, 14.7], [3.995, 7.375, 14.106], [9.537, 1.979, 14.23], [9.404, 7.606, 14.698], [1.462, 3.525, 14.782], [1.444, 9.238, 14.041], [6.785, 3.631, 14.306], [6.646, 8.724, 14.624], [-0.201, 0.033, 15.262], [0.161, 5.725, 15.613], [5.671, 0.112, 15.617], [5.354, 5.506, 15.291], [2.682, 2.608, 15.691], [2.876, 8.53, 14.921], [8.339, 3.064, 15.055], [8.05, 8.289, 15.636], [1.84, 1.03, 16.084], [2.039, 7.48, 16.085], [7.755, 1.953, 16.332], [7.351, 6.788, 16.58], [3.545, 4.098, 16.603], [3.712, 9.597, 16.107], [9.097, 4.278, 16.133], [8.554, 9.98, 16.102], [19.726, 7.035, 18.09], [13.02, 7.499, 18.129], [10.662, 8.447, 18.261], [17.36, 8.024, 18.066], [14.961, 8.995, 18.083], [12.579, 9.888, 18.304], [10.292, 10.85, 18.303], [19.262, 9.519, 18.064], [16.885, 10.375, 18.308], [14.505, 11.336, 18.259], [12.152, 12.256, 17.946], [9.804, 13.184, 18.313], [18.751, 11.866, 18.112], [16.349, 12.74, 18.264], [14.031, 13.731, 18.234], [11.664, 14.621, 18.275], [20.199, 15.513, 18.121], [18.219, 14.183, 18.287], [15.892, 15.142, 18.145], [13.554, 16.069, 18.108], [11.138, 6.075, 18.308], [17.77, 16.546, 18.218], [15.416, 6.672, 18.333], [10.147, 7.07, 20.202], [14.398, 7.578, 20.164], [12.072, 8.479, 20.163], [18.73, 8.016, 20.066], [16.329, 8.922, 20.131], [13.995, 9.909, 20.16], [11.62, 10.873, 20.194], [9.697, 9.438, 20.165], [18.269, 10.35, 20.176], [15.857, 11.335, 20.223], [13.48, 12.307, 20.121], [11.171, 13.208, 20.177], [20.111, 11.804, 20.177], [17.781, 12.727, 20.149], [15.404, 13.711, 20.18], [13.04, 14.677, 20.178], [10.644, 15.587, 20.183], [19.665, 14.181, 20.186], [17.273, 15.134, 20.201], [14.929, 16.093, 20.15], [12.565, 6.113, 20.185], [19.217, 16.52, 20.104], [16.847, 6.592, 20.189], [19.741, 7.159, 22.212], [13.104, 7.633, 22.212], [10.733, 8.582, 22.212], [17.371, 8.108, 22.212], [15.0, 9.056, 22.212], [12.63, 10.004, 22.212], [10.259, 10.952, 22.212], [19.267, 9.53, 22.212], [16.897, 10.478, 22.212], [14.526, 11.426, 22.212], [12.156, 12.374, 22.212], [9.785, 13.323, 22.212], [18.793, 11.9, 22.212], [16.422, 12.849, 22.212], [14.052, 13.797, 22.212], [11.681, 14.745, 22.212], [20.216, 15.693, 22.212], [18.319, 14.271, 22.212], [15.948, 15.219, 22.212], [13.578, 16.168, 22.212], [11.207, 6.211, 22.212], [17.845, 16.642, 22.212], [15.474, 6.685, 22.212], [10.259, 7.317, 24.216], [14.526, 7.791, 24.216], [12.156, 8.74, 24.216], [18.793, 8.266, 24.216], [16.423, 9.214, 24.216], [14.052, 10.162, 24.216], [11.681, 11.11, 24.216], [9.785, 9.688, 24.216], [18.319, 10.636, 24.216], [15.948, 11.584, 24.216], [13.578, 12.532, 24.216], [11.207, 13.481, 24.216], [20.216, 12.058, 24.216], [17.845, 13.007, 24.216], [15.474, 13.955, 24.216], [13.104, 14.903, 24.216], [10.733, 15.851, 24.216], [19.741, 14.429, 24.216], [17.371, 15.377, 24.216], [15.0, 16.326, 24.216], [12.63, 6.369, 24.216], [19.267, 16.8, 24.216], [16.897, 6.843, 24.216]]}, "notes_on_the_results": {"warnings": ["The ceramic's top, from which the height is taken, is at its highest O, and 0.40 Å above the bare face's. Of the atoms in its outer 1 Å, 3 of 8 O have risen by 0.17 to 0.44 Å, 2 of 2 W have risen by 0.49 to 0.54 Å and 2 of 4 Pb have risen by 0.36 Å. The rest have kept their heights within 0.1 Å."]}, "run_times": ["search of a film's placings with PET-MAD (188 atoms): 440 s on 16 vCPUs (AMD EPYC).", "r²SCAN+rVV10 relaxation of a slab, 3 runs (92 to 188 atoms): 343 to 3,026 s each on 60 vCPUs (AMD EPYC).", "r²SCAN+rVV10 relaxation of a slab, 2 runs (96 atoms): 109 to 1,830 s each on 16 vCPUs (AMD EPYC, Intel Xeon).", "r²SCAN+rVV10 levels of a slab (188 atoms): 290 s on 60 vCPUs (AMD EPYC)."]}